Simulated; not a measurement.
{"formula": "Ag6Au2Sb", "space_group": "Immm", "property": "relaxed structure and formation energy", "method": {"name": "r²SCAN", "program": "dft", "known_error": "On alloys and other crystals with few anions or none in our tests, it missed measured formation enthalpies by 0.05 eV per atom and volumes by 1.5% on average. Its competing phases and elements may have used any of our builds. Put on one zero, their energies agreed within 0.13 meV per atom in nine of ten, but about one magnetic run in fifty ended in another state."}, "notes": ["A learned potential took the relaxation's first steps, and DFT finished it. No distortion of lower symmetry was looked for, except any that an order of spins or orbitals brings, so the crystal may be unstable against one.", "The values with spin–orbit coupling rest on a further run, with no atom moved. All the others leave it out.", "The hull is built from a list of measured and predicted phases of these elements, in the same method. Most of those were relaxed by a learned potential and then loosely by DFT, which in a few left the potential's cell as it was.", "In our tests the cohesive energies of 22 transition metals missed by 0.4 eV per atom on average, and a compound carries its elements' errors in proportion.", "The states at the Fermi level are averaged over about 0.1 eV.", "A label such as Ag1 counts that element's sites, in the structure's order.", "The formation energy is relative to fcc Ag, fcc Au and rhombohedral Sb.", "Our list of phases has no other structure of this formula, so none was compared."], "values": {"formation_energy_eV_per_atom": 0.009, "energy_above_hull_meV_per_atom": 62, "cohesive_energy_eV_per_atom": 2.95, "band_gap_eV": 0.0, "states_at_fermi_level_per_eV_per_atom": 0.28, "unenhanced_sommerfeld_coefficient_mJ_per_K2_per_mol_of_atoms": 0.65, "density_g_per_cm3": 11.72, "volume_Å3_per_atom": 18.31, "magnetic_order": "none", "formation_energy_with_spin_orbit_eV_per_atom": 0.012, "band_gap_with_spin_orbit_eV": 0.0, "states_at_fermi_level_with_spin_orbit_per_eV_per_atom": 0.28, "dimensions_of_bonding": 3, "is_polar": false, "nearest_neighbours_Å": {"Ag–Ag": 2.83, "Ag–Au": 2.9, "Ag–Sb": 2.96}, "neighbours": {"Ag1": "7 Ag (1 at 2.86, 4 at 3.01 and 2 at 3.02 Å), 4 Au at 2.91 Å and 1 Sb at 2.96 Å [cuboctahedron]", "Ag2": "7 Ag at 2.83 to 3.02 Å, 3 Au (1 at 2.90 and 2 at 2.94 Å) and 2 Sb at 3.01 Å [cuboctahedron]", "Au": "10 Ag (2 at 2.90, 4 at 2.91 and 4 at 2.94 Å) and 2 Au at 3.02 Å [cuboctahedron]", "Sb": "10 Ag (2 at 2.96 and 8 at 3.01 Å) and 2 Sb at 3.02 Å [cuboctahedron]"}, "lowest_mixture_of_other_formulas": [{"formula": "Ag3Au", "space_group": "Pm-3m", "share_of_atoms": 0.889, "formation_energy_eV_per_atom": -0.059, "structure_is_from": "the Materials Project"}, {"formula": "Sb", "share_of_atoms": 0.111}], "energy_above_that_mixture_meV_per_atom": 62}, "structure": {"cell": {"a": 3.024, "b": 8.77, "c": 12.429}, "sites": [["Ag", "4g", 0, 0.3372, 0], ["Ag", "8l", 0, 0.3305, 0.3277], ["Au", "4i", 0, 0, 0.3366], ["Sb", "2a", 0, 0, 0]], "relaxed_in": "r²SCAN", "before_relaxation": {"source": "a calculated one from the Alexandria database", "space_group": "Immm", "cell": {"a": 2.974, "b": 8.921, "c": 12.77}, "sites": [["Ag", "4g", 0, 0.3365, 0], ["Ag", "8l", 0, 0.3302, 0.3287], ["Au", "4i", 0, 0, 0.3355], ["Sb", "2a", 0, 0, 0]]}}, "notes_on_the_results": {"notes": ["No lower state came from starting with parallel or opposed spins."]}, "run_times": {"relaxation_and_ground_state": ["The learned potential PET-MAD, first guess at the structure, which DFT may not use (9 atoms): 13 s on 4 vCPUs (AMD EPYC).", "r²SCAN single point, 6 runs (9 atoms): from 11 s (192 k-points, light settings) to 23 s (576 k-points) on 4 vCPUs, summing to 96 s.", "r²SCAN single point, 3 runs (18 atoms, 96 k-points, spin-polarised, light settings): 15 to 21 s each on 16 vCPUs (AMD EPYC), summing to 54 s.", "r²SCAN relaxation (9 atoms, 216 k-points, 5 steps): 9 s on 16 vCPUs (AMD EPYC).", "r²SCAN single point with band energies (9 atoms, 320 k-points, bands at 233 k-points): 10 s on 16 vCPUs (AMD EPYC).", "r²SCAN single point with density of states (9 atoms, 144 k-points, 1,152-point k-mesh for the density of states): 10 s on 16 vCPUs (AMD EPYC).", "r²SCAN+SOC single point with density of states (9 atoms, 144 k-points, 1,152-point k-mesh for the density of states): 32 s on 16 vCPUs (AMD EPYC).", "Together these used 38 vCPU-minutes."]}}